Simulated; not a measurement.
{"formula": "HgIn", "space_group": "R-3m", "property": "surface energy and work function", "of": {"face": "(0 0 0 1)", "termination": "half a plane of Hg, with In at 2.16 Å beneath it as cut"}, "method": {"name": "r²SCAN on a slab", "program": "dft"}, "notes": ["The cut leaves half of one plane on each side, and a face that ends in a whole plane can have very different values.", "The cut breaks 25.1 Hg–In (3.04 Å) bonds per nm², for the two new faces together.", "The slab is bare and stoichiometric. A learned potential (PET-OMat) chose its cut and starting positions, from which r²SCAN relaxed it.", "The values leave out spin–orbit coupling."], "caution": "Some of these results are doubtful; see the notes after them.", "structure": {"cell": {"a": 3.714, "c": 12.943}, "sites": [["Hg", "3a", 0, 0, 0], ["In", "3b", 0, 0, 0.5]], "relaxed_in": "r²SCAN", "starting_structure": "a measured one from the Crystallography Open Database", "slab": {"atoms": 16, "thickness_A": 17.3, "surface_cell": {"a": 3.71, "b": 6.43, "gamma": 90.0}}}, "values": {"surface_energy_J_per_m2": null, "work_function_eV": null}, "ground_state": {"method": "r²SCAN", "program": "dft", "energy_above_hull_meV_per_atom": 0, "magnetic_order": "none"}, "notes_on_the_results": {"notes": ["More than 3.5 Å below the face, neighbouring atoms move 1.3 Å against each other as the slab relaxes, so it may no longer be a piece of this crystal. So its figures are unreliable, and none is given as a value.", "The remaining notes are on the crystal's structure and ground state.", "Its volume ends 6% larger than in the measured structure from which it began, which is beyond the usual error."], "on_the_method": {"known_error": "None applies, since it gives no value."}}, "run_times": {"this_property": ["The learned potential PET-OMat, first guess at the structure, which DFT may not use (2 atoms): 8 s on 4 vCPUs (AMD EPYC).", "The learned potential PET-OMat, screening and relaxations of candidate slabs, 3 runs (at most 112 atoms): from 24 s (1 face) to 2.7 min (12 faces) on 16 vCPUs (AMD EPYC), summing to 3.6 min.", "r²SCAN relaxation in a fixed cell, 4 runs (cell with vacuum): from 13 s (10 atoms, 100 k-points, 4 steps) to 33 s (16 atoms, 60 k-points, 11 steps) on 16 vCPUs (AMD EPYC), summing to 99 s.", "r²SCAN relaxation in a fixed cell (8 atoms, 100 k-points, cell with vacuum, 4 steps): 34 s on 4 vCPUs (Intel Xeon).", "r²SCAN single point, 5 runs: from 14 s (10 atoms, 225 k-points, cell with vacuum) to 22 s (20 atoms, 105 k-points, cell with vacuum) on 16 vCPUs (AMD EPYC), summing to 86 s.", "r²SCAN single point, 5 runs: from 36 s (8 atoms, 225 k-points, cell with vacuum) to 1.7 min (4 atoms, 2,205 k-points) on 4 vCPUs (Intel Xeon), summing to 5.5 min.", "Together these used 2.2 vCPU-hours.", "These runs were for 5 cuts of its faces together."]}}